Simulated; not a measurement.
{"formula": "Mn2FeGeC", "space_group": "C2/m", "property": "altermagnetism and spin splitting", "method": {"name": "r²SCAN", "program": "dft", "known_error": "Its classing of a given order agreed with a second analysis for all 137 antiferromagnets in our tests, so it is as sure as the calculated order and structure."}, "notes": ["These values belong to the calculated collinear order, which may well not be the real one, and another order would have others.", "The remaining notes are on the crystal's structure and ground state.", "r²SCAN puts the magnetic metals Cr, Fe and Co too low in energy beside many of their compounds, so one that has been made can seem unstable, most of all where that element is among its competing phases.", "r²SCAN can give a metal moments that are too large, or that the real one lacks, and can choose the wrong order."], "structure": {"cell": {"a": 5.681, "b": 5.62, "c": 3.851, "beta": 94.42}, "sites": [["Mn", "4e", 0.25, 0.25, 0], ["Fe", "2c", 0, 0, 0.5], ["Ge", "2d", 0, 0.5, 0.5], ["C", "2a", 0, 0, 0]], "relaxed_in": "r²SCAN", "starting_structure": "a calculated one from the Alexandria database"}, "values": {"is_altermagnet": false, "largest_spin_moment_within_a_sphere_μB": 2.95}, "ground_state": {"method": "r²SCAN", "program": "dft", "energy_above_hull_meV_per_atom": 69, "magnetic_order": "antiferromagnetic"}, "notes_on_the_results": {"notes": ["In the calculated order, spins are parallel out to 2.81 Å, and opposed in all of the Mn–Mn pairs at 2.84 Å and in all of the Fe–Mn pairs at 2.85 Å. The real crystal's pattern can be another.", "It isn't an altermagnet, since a translation takes one spin's atoms to the other's, which makes the two spins' bands the same at every k-point. None of the orders that were searched is one.", "The remaining notes are on the crystal's structure and ground state.", "The crystal's relaxation began in space group P4/mmm with 5 atoms in the primitive cell, and didn't keep that symmetry."]}}